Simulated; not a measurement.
{"title": "Dissociative adsorption, on bare Al(111): GaMe₃ dissociates at its bond to Me", "sort": "dissociative adsorption", "process": "Steps of this sort occur in chemical vapour and atomic layer deposition. These molecules and this surface are one of many combinations that were calculated for comparison, and need not be a working process.", "equation": "GaMe₃ → GaMe₂* + Me*", "notation": "A star marks what is bound to the surface. Me is methyl.", "surface": "bare Al(111)", "molecules": ["GaMe₃, trimethylgallium (TMGa)"], "series": [{"series": "on several surfaces: GaMe₃ dissociates at its bond to Me", "what_changes": "the surface", "here": "bare Al(111)"}, {"series": "on bare Al(111): MMe₃ dissociates at its bond to Me", "what_changes": "the central atom M", "here": "Ga"}], "method": {"slab": "The slab was cut from the bulk crystal, with 4 atomic layers. The lowest 2 are held at the bulk's places. The cell has r²SCAN+rVV10's own lattice constants. For this record DFT relaxed all but the 32 held atoms of the slab's 64 (Al₆₄), in a periodic cell of 11.28 by 11.28 Å at 120° (1.10 nm²) that is 25 Å high.", "dft": "Plane-wave PAW DFT in our DFT code, with a cutoff of 510 eV (around which the plane waves fade out), a 3×3 mesh of k-points centred on Γ, Gaussian smearing of 0.2 eV and a dipole correction. Each gas is one molecule in a box, at the same cutoff. Structures were converged on r²SCAN+rVV10's own forces, to 0.03 eV/Å unless a doubt says otherwise, by our optimiser, in which a learned potential only chooses the next point. Each energy is then a single point with a search for lower electronic states, magnetic ones included. The values in rev-vdW-DF2 and RPBE are such single points on r²SCAN+rVV10's structures, and not those methods' own minima or saddles. RPBE has no dispersion term, so can put a state that dispersion binds, as it does a large adsorbed molecule, far too high.", "search": "Paths were searched with the potential PET-MAD (PET-MAD-S 1.6, learned from r²SCAN without spin), with D3(BJ) added. From 4 choices of reacting atoms it relaxed 207 poses with the bonds half made, tried to climb from 19 of them to saddles, and drove the bonds from 20 other starts, and found 23 paths, repeats included. The choices were of these sorts: over one Al atom; with the molecule's Ga brought to an Al atom bonded to nine Al, and its C to an Al atom bonded to nine Al. A second learned potential made 134 further searches for saddles and relaxed 200 poses of the adsorbed gas. The path that is given began as the second potential's proposal. 7 of the lowest paths were then tried in DFT. The record gives one that runs downhill from the gas if there is one, and otherwise the lowest, preferring those without side reactions. Each saddle has a negative curvature in DFT, and was followed down on both sides. A lower path, or another reaction altogether, may exist. Any barrier between the gas and the path's start wasn't searched for in DFT.", "zero_point_terms": "They are harmonic, from the vibrations of 14 atoms at and around the reacting bonds, with all the others held. Each is for r²SCAN+rVV10's own states, and needn't suit a method whose value is between others.", "warnings": "The optimiser's points go through the program's interface for dynamics, which can warn of a trajectory's energy whenever the search jumps to an unrelated structure. A real change of electronic state at a given structure shows against its single point, and is then listed as a doubt."}, "known_errors": ["This sort of step missed our check against measurements. Against 10 barriers from the gas to the dissociation of H₂, CH₄ and NH₃ on elemental metals, derived from experiments, r²SCAN+rVV10 was off by 0.34 eV on average (55% of their mean size), and too low in 9. Of 24 differences over 0.3 eV between those cases, r²SCAN+rVV10 had the right sign in 24, and was off by 0.26 eV (35%) on average. Most of the references are for a rigid face, where ours relaxes. That of H₂ on Ru is on the way in from the gas, where ours is a later saddle. No precursor was checked.", "In 97 random steps of this kind, searched with one potential, a second search with twice the tries found a path more than 0.1 eV lower, or one with no barrier, in 16, where barriers averaged 0.9 eV. Three slower ones hadn't ended, and neither search can find a mechanism that wasn't among its routes.", "On our structures, mostly of non-metals, VASP's single points repeated 133 of r²SCAN+rVV10's barriers to 0.008 eV on average (1% of their mean size), and 159 reaction energies to 0.012 eV (1%). A finer k-mesh moved such values by under 0.01 eV on average (under 1%), and by 0.17 eV at most.", "Energies are electronic ones, extrapolated to no smearing, with no zero-point, thermal or entropy terms and no spin–orbit coupling. They hold for this slab and coverage, and the slab's size wasn't varied for this case."], "reacting_bonds": {"site_and_mechanism": "over one Al atom", "bonds_to_break": ["Ga65–C66"], "pairs_that_the_search_drew_together": ["Ga65–Al51", "C66–Al51"]}, "outcome": "One saddle was found on the path.", "values": [{"quantity": "barrier", "definition": "The energy of the saddle less that of the path's start.", "eV": {"r²SCAN+rVV10": 0.07, "rev-vdW-DF2": 0.05, "RPBE": 0.08}, "agreement": "The slab's 2 methods with dispersion span 0.02 eV.", "zero_point_term_to_add_eV": {"r²SCAN+rVV10": -0.02}}, {"quantity": "saddle's energy from the gas", "definition": "The energy of the saddle less that of the reactants apart. It's negative where the saddle lies below the gas's level.", "eV": {"r²SCAN+rVV10": -0.51, "rev-vdW-DF2": -0.51, "RPBE": 0.41}, "agreement": "The slab's 2 methods with dispersion agree on the sign, and span 0.00 eV, or 0% of r²SCAN+rVV10's value. RPBE, without dispersion, has the opposite sign to r²SCAN+rVV10.", "zero_point_term_to_add_eV": {"r²SCAN+rVV10": 0.02}}, {"quantity": "reverse barrier", "definition": "The energy of the saddle less that of the path's end.", "eV": {"r²SCAN+rVV10": 0.13, "rev-vdW-DF2": 0.18, "RPBE": 0.21}, "agreement": "The slab's 2 methods with dispersion span 0.05 eV, or 38% of r²SCAN+rVV10's value.", "zero_point_term_to_add_eV": {"r²SCAN+rVV10": 0.01}}, {"quantity": "largest rise", "definition": "Each method's own largest rise from one state to a later one, between the reactants and the products, among the states that it calculated. In r²SCAN+rVV10 it's from the path's start to the saddle.", "eV": {"r²SCAN+rVV10": 0.07, "rev-vdW-DF2": 0.05, "RPBE": 0.41}, "agreement": "The slab's 2 methods with dispersion span 0.02 eV.", "zero_point_term_to_add_eV": {"r²SCAN+rVV10": -0.02}}, {"quantity": "adsorption energy", "definition": "The energy of the path's start less that of the reactants apart. It's negative where the gas binds, before it reacts. Only places near the reacting sites were searched.", "eV": {"r²SCAN+rVV10": -0.58, "rev-vdW-DF2": -0.55, "RPBE": 0.33}, "agreement": "The slab's 2 methods with dispersion agree on the sign, and span 0.03 eV, or 5% of r²SCAN+rVV10's value. RPBE, without dispersion, has the opposite sign to r²SCAN+rVV10.", "zero_point_term_to_add_eV": {"r²SCAN+rVV10": 0.04}}, {"quantity": "reaction energy", "definition": "The energy of the path's end less that of the reactants apart. It's negative where the step releases energy. The product is the minimum in which this path ends, and may not be the lowest.", "eV": {"r²SCAN+rVV10": -0.64, "rev-vdW-DF2": -0.69, "RPBE": 0.2}, "agreement": "The slab's 2 methods with dispersion agree on the sign, and span 0.05 eV, or 8% of r²SCAN+rVV10's value. RPBE, without dispersion, has the opposite sign to r²SCAN+rVV10.", "zero_point_term_to_add_eV": {"r²SCAN+rVV10": 0.01}}], "rate_constants": {"about": "log₁₀ of rates in s⁻¹ over one saddle at one site, by harmonic transition-state theory. Each takes its method's energies, and r²SCAN+rVV10's quantum vibrations of the atoms that the zero-point terms cover, with those under 50 cm⁻¹ raised to that. The spread is that of the methods with dispersion. It isn't the whole error, since tunnelling, other paths, anharmonic motion and the other atoms' entropy are left out. None is given where a barrier is too low for the theory, or from a molecule that the method binds by under 3kT. They haven't been checked against measurements, and aren't rates of growth or etching.", "tables": [{"of": "From the gas over the saddle. It's for a free site and an ideal gas at 1 Torr, and holds while adsorbed molecules mostly desorb again. None is given where they would mostly fill the site.", "rates": [{"celsius": 300, "log10_per_second": {"r²SCAN+rVV10": 4.2, "rev-vdW-DF2": 4.2, "RPBE": -3.9}, "spread_in_decades": 0.0}, {"celsius": 400, "log10_per_second": {"r²SCAN+rVV10": 3.7, "rev-vdW-DF2": 3.7, "RPBE": -3.2}, "spread_in_decades": 0.0}]}, {"of": "From the path's start over the saddle. The molecule can desorb instead, so this doesn't rank gases by how readily they react.", "rates": [{"celsius": 100, "log10_per_second": {"r²SCAN+rVV10": 11.7, "rev-vdW-DF2": null, "RPBE": null}}, {"celsius": 200, "log10_per_second": {"r²SCAN+rVV10": 11.9, "rev-vdW-DF2": null, "RPBE": null}}, {"celsius": 300, "log10_per_second": {"r²SCAN+rVV10": 12.1, "rev-vdW-DF2": null, "RPBE": null}}, {"celsius": 400, "log10_per_second": {"r²SCAN+rVV10": 12.2, "rev-vdW-DF2": null, "RPBE": null}}]}, {"of": "Backwards from the path's end over the saddle.", "rates": [{"celsius": 100, "log10_per_second": {"r²SCAN+rVV10": 9.9, "rev-vdW-DF2": 9.3, "RPBE": 8.9}, "spread_in_decades": 0.6}, {"celsius": 200, "log10_per_second": {"r²SCAN+rVV10": 10.3, "rev-vdW-DF2": 9.8, "RPBE": 9.5}, "spread_in_decades": 0.5}, {"celsius": 300, "log10_per_second": {"r²SCAN+rVV10": 10.6, "rev-vdW-DF2": 10.2, "RPBE": 9.9}, "spread_in_decades": 0.4}, {"celsius": 400, "log10_per_second": {"r²SCAN+rVV10": 10.8, "rev-vdW-DF2": 10.4, "RPBE": 10.2}, "spread_in_decades": 0.4}]}]}, "notes": ["Where two minima follow each other on the path, the saddle between them wasn't located. They can differ in conformation or in bonding.", "A separate search over sites and conformers found no product of this equation alone that lies more than 0.05 eV below this path's.", "In the potential, 2 of the 23 paths that were found reached the product with no saddle."], "states": {"about": "All of these are r²SCAN+rVV10's, unless a key names another method. An atom's number is its place in the cell, and a bonded neighbour is any atom within about 1.3 times the sum of the covalent radii, which at a saddle can be a mere contact. Energies count from the surface before the step, with any arriving gas far away. An imaginary wavenumber is from DFT's curvature along a direction that the optimiser's model gave, so its size is a lower limit. Bader's charges are left out where their basins were doubtful, and on a slab with covalent bonds between like atoms, where their signs can mislead. Löwdin's are on another scale, and are too positive by the electrons that their orbitals miss, as their mean shows. Where a molecule has no bound empty level, its LUMO is a state of its box. The dipole is the whole cell's, and is positive where its positive end is on top.", "in_order": [{"state": "the surface before the step", "is": "a minimum", "bonded_neighbours_Å": {"Al51": "9 Al at 2.82 to 2.83"}, "loewdin_charges_e": {"Al51": 0.05, "mean of all atoms": 0.05}, "work_function_eV": 4.14, "dipole_e_Å": 0.0}, {"state": "the arriving gas", "is": "a molecule of GaC₃H₉", "lengths_Å": {"Ga65–C66": 1.96}, "bonded_neighbours_Å": {"Ga65": "C66 1.96, C70 1.96, C74 1.96", "C66": "H69 1.09, H67 1.09, H68 1.09, Ga65 1.96"}, "bader_charges_e": {"Ga65": 1.31, "C66": -0.41}, "loewdin_charges_e": {"Ga65": 0.96, "C66": -0.8, "mean of all atoms": 0.03}, "homo_lumo_gap_eV": {"r²SCAN+rVV10": 5.43}}, {"state": "the path's start", "is": "a minimum", "energy_eV": -0.58, "lengths_Å": {"Ga65–C66": 2.0, "Ga65–Al51": 3.04, "C66–Al51": 3.14}, "bonded_neighbours_Å": {"Al51": "9 Al at 2.82 to 2.87, Ga65 3.04", "Ga65": "C70 1.99, C74 1.99, C66 2.00, Al51 3.04, Al52 3.06, Al56 3.07", "C66": "H69 1.09, H67 1.09, H68 1.10, Ga65 2.00"}, "loewdin_charges_e": {"Al51": 0.1, "Ga65": 0.63, "C66": -0.74, "mean of all atoms": 0.05}, "work_function_eV": 4.16, "dipole_e_Å": -0.02, "other_bonds_since_the_reactants": "Al52–Ga65 and Al56–Ga65 formed"}, {"state": "intermediate 1", "is": "a minimum", "energy_eV": -0.52, "lengths_Å": {"Ga65–C66": 2.27, "Ga65–Al51": 2.74, "C66–Al51": 2.18}, "other_bonds_since_the_reactants": "Al52–Ga65 and Al56–Ga65 formed"}, {"state": "the saddle", "is": "a saddle", "energy_eV": -0.51, "lengths_Å": {"Ga65–C66": 2.62, "Ga65–Al51": 2.91, "C66–Al51": 2.07}, "imaginary_wavenumber_per_cm": 102, "bonded_neighbours_Å": {"Al51": "C66 2.07, Al63 2.88, Al55 2.88, Al50 2.89, Al62 2.89, Al56 2.90, Al52 2.90, Ga65 2.91", "Ga65": "C70 1.98, C74 1.99, Al52 2.75, Al56 2.75, Al51 2.91", "C66": "H69 1.09, H67 1.09, H68 1.10, Al51 2.07"}, "loewdin_charges_e": {"Al51": 0.3, "Ga65": 0.54, "C66": -0.76, "mean of all atoms": 0.05}, "work_function_eV": 3.94, "dipole_e_Å": 0.11, "other_bonds_since_the_reactants": "Al52–Ga65 and Al56–Ga65 formed"}, {"state": "the path's end", "is": "a minimum", "energy_eV": -0.64, "lengths_Å": {"Ga65–C66": 3.42, "Ga65–Al51": 3.7, "C66–Al51": 2.01}, "bonded_neighbours_Å": {"Al51": "C66 2.01, Al62 2.88, Al50 2.88, Al55 2.88, Al63 2.88, Al52 2.89, Al56 2.89", "Ga65": "C70 1.99, C74 1.99, Al53 2.73, Al52 2.80, Al56 2.81", "C66": "H68 1.09, H67 1.09, H69 1.09, Al51 2.01"}, "loewdin_charges_e": {"Al51": 0.32, "Ga65": 0.47, "C66": -0.78, "mean of all atoms": 0.05}, "work_function_eV": 4.12, "dipole_e_Å": 0.0, "other_bonds_since_the_reactants": "Al52–Ga65, Al53–Ga65 and Al56–Ga65 formed"}]}, "structures": {"about": "Positions in Å of the reacting groups and the atoms that hold them, with the vacuum along +z. The slab is periodic in its plane, so two bonded atoms may be printed a cell apart. The minima and saddles are r²SCAN+rVV10's.", "the path's start": "Al51 2.82 1.63 12.94; Al52 1.41 4.07 12.93; Al53 2.82 6.52 12.89; Al56 4.23 4.07 12.93; Ga65 2.81 3.24 15.52; C66 2.86 1.32 16.07; H67 1.98 0.75 15.78; H68 2.88 1.39 17.16; H69 3.76 0.78 15.76; C70 4.45 4.24 16.07; H71 4.39 4.22 17.16; H72 4.47 5.29 15.76; H73 5.39 3.77 15.78; C74 1.12 4.15 16.07; H75 1.18 4.14 17.16; H76 1.04 5.20 15.76; H77 0.22 3.62 15.78", "the saddle": "Al51 2.82 1.62 13.48; Al52 1.40 4.08 12.88; Al53 2.82 6.53 12.92; Al56 4.24 4.08 12.88; Ga65 2.82 3.95 15.23; C66 2.82 1.35 15.53; H67 1.95 0.71 15.69; H68 2.80 2.06 16.37; H69 3.73 0.76 15.70; C70 4.50 4.24 16.25; H71 4.29 4.05 17.31; H72 4.82 5.28 16.13; H73 5.30 3.59 15.91; C74 1.14 4.24 16.25; H75 1.34 4.06 17.31; H76 0.80 5.27 16.12; H77 0.33 3.58 15.92", "the path's end": "Al51 2.82 1.61 13.48; Al52 1.41 4.06 12.87; Al53 2.82 6.55 12.97; Al56 4.22 4.06 12.87; Ga65 2.81 4.91 15.15; C66 2.84 1.51 15.48; H67 2.87 0.46 15.81; H68 1.94 1.95 15.91; H69 3.71 2.01 15.90; C70 4.47 4.89 16.24; H71 4.25 4.44 17.21; H72 4.79 5.92 16.39; H73 5.30 4.34 15.77; C74 1.14 4.83 16.23; H75 1.38 4.39 17.20; H76 0.79 5.85 16.39; H77 0.34 4.26 15.77"}, "run_times": ["search for the step's paths with the learned potential PET-MAD and D3(BJ) (77 atoms): 1,152 s on 16 vCPUs (Intel Xeon).", "first guesses at the step's saddles with the learned potential PET-MAD and D3(BJ) (77 atoms): 204 s on 16 vCPUs (Intel Xeon).", "searches for saddles and their ends with a learned potential, and not DFT, 3 runs (77 atoms): 10 to 94 s each on one shared H100.", "turning groups about their bonds, with no energies: 3 s on 4 vCPUs (AMD EPYC).", "relaxations with a learned potential, and not DFT, 2 runs (77 atoms): 22 to 40 s each on one shared H100.", "checks of the proposed structures with the learned potential PET-MAD and D3(BJ), 2 runs (77 atoms): 20 to 159 s each on 8 vCPUs (AMD EPYC).", "r²SCAN+rVV10 relaxation in our DFT code, with the learned potential PET-MAD choosing the steps, 8 runs (64 to 77 atoms): 28 to 149 s each on 16 vCPUs (AMD EPYC, Intel Xeon).", "r²SCAN+rVV10 single point in our DFT code, with a search for lower electronic states, 12 runs (64 to 77 atoms): 92 to 316 s each on 16 vCPUs (AMD EPYC, Intel Xeon).", "r²SCAN+rVV10 relaxation of a molecule in our DFT code, with the learned potential PET-MAD choosing the steps (13 atoms): 26 s on 8 vCPUs (AMD EPYC).", "r²SCAN+rVV10 single point of a molecule in our DFT code, with a search for lower electronic states (13 atoms): 27 s on 8 vCPUs (AMD EPYC).", "r²SCAN+rVV10 search for saddles and their ends in our DFT code, with the learned potential PET-MAD choosing the steps (77 atoms): 2,513 s on 16 vCPUs (AMD EPYC).", "search for the lowest product with the learned potential PET-MAD and D3(BJ) (77 atoms): 355 s on 16 vCPUs (AMD EPYC).", "rev-vdW-DF2 single point of a molecule in our DFT code, with a search for lower electronic states (13 atoms): 32 s on 8 vCPUs (Intel Xeon).", "RPBE single point of a molecule in our DFT code, with a search for lower electronic states (13 atoms): 15 s on 8 vCPUs (AMD EPYC).", "rev-vdW-DF2 single point in our DFT code, with a search for lower electronic states (64 atoms): 70 s on 16 vCPUs (AMD EPYC).", "RPBE single point in our DFT code, with a search for lower electronic states (64 atoms): 71 s on 16 vCPUs (AMD EPYC).", "rev-vdW-DF2 single points on 3 structures in our DFT code, with a search for lower electronic states (77 atoms): 466 s on 16 vCPUs (Intel Xeon).", "RPBE single points on 3 structures in our DFT code, with a search for lower electronic states (77 atoms): 238 s on 16 vCPUs (AMD EPYC).", "r²SCAN+rVV10 force constants by finite differences in our DFT code, 4 runs (64 to 77 atoms): 44 to 922 s each on 16 vCPUs (AMD EPYC).", "r²SCAN+rVV10 force constants by finite differences in our DFT code (13 atoms): 409 s on 8 vCPUs (Intel Xeon)."]}